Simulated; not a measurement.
{"material": "amorphous SiO₂/largely crystalline HfO₂ with an oxide layer of 50% Dy and 50% V", "family": "dipole layers between amorphous silica and largely crystalline hafnia", "design": {"dopant": "Dy", "codopant": "V", "share": 50}, "added_cations_1e14_per_cm2": {"Dy": 3.63, "V": 3.63}, "method": "Learned potentials made this structure. NEP89 quenched the two films, and PET-MAD relaxed them, and then, with every mass set to 25 u, melted the middle of the stack at 5000 K, held it at 3200 K for 4.5 ps, cooled it to 1400 K in 9 ps and then to 100 K, and relaxed it. r²SCAN in our DFT code at 500 eV (PAW, Γ point, dipole correction) then relaxed it for up to 12 steps, towards 0.12 eV/Å. Atoms tagged 0 stayed where the potentials put them, and those tagged 2 moved as one body. The undoped stacks' and crystalline oxides' values were calculated beforehand in our DFT code, with the same PAW files. A threshold shift is the vacuum step of a blank, which is the same stack with a layer of HfO₂, less this stack's. The learned potential is poor for open 4f shells, so it melted Y in place of Dy, and only the DFT relaxation tells the two apart. There Dy is trivalent, with its 4f electrons held in the core, so their levels are left out of the gap.", "check_against_measurements": "This method missed its check: for six elements, differences between mean shifts were 0.32 V off, where 0.25 was allowed and predicting no change gives 0.44. That supports a large change's direction, and not its size. The other quantities are unchecked. Measured with Dy alone, in other stacks: about −0.25 V from a 1 nm cap, of which an unknown share reached the interface (Van Elshocht et al., Journal of Vacuum Science and Technology B 27, 209, 2009). No measured shift was compared for V.", "limits": "There is no silicon channel, gate metal or fixed charge, and the layer was put at the interface by hand. The potentials have no explicit long-range electrostatics. PET-MAD's energies favour large dipoles more than r²SCAN's do, so it probably exaggerates differences between layers. The slab's free faces can set its gap. The melt's height is fixed by an assumed volume for each oxide, which the added thickness mostly repeats.", "note": "This is one small glass. Its step scatters from glass to glass by 0.6 to 1.2 V, depending on the layer, so only the mean of many is a prediction. A state's shares are as our DFT code divides it among the atoms, and another division would give other shares.", "caution": "Some of these results are doubtful; see the notes after them.", "zero_of_the_shifts": "The blank only adds HfO₂ to HfO₂, which should shift nothing, yet its vacuum step lies 0.26 ± 0.05 V from that of the stack with no layer, for an unknown cause. So the zero of these shifts is unsure by about that much, and those from the blank were mostly more negative than the measured ones.", "threshold_shift_of_all_cells_V": {"mean": -0.297, "standard_error": 0.083, "cells": 126, "mean_from_the_stack_with_no_layer": -0.037}, "r2SCAN": {"vacuum_step_hafnia_less_silica_eV": -0.697, "slab_gap_eV": 2.023, "highest_filled_state_shares": {"Si": 0.0, "O": 0.94, "Hf": 0.06, "Dy": 0.0, "V": 0.0}, "lowest_empty_state_shares": {"Si": 0.0, "O": 0.24, "Hf": 0.03, "Dy": 0.0, "V": 0.73}, "threshold_shift_V": -1.168, "largest_force_left_eV_per_angstrom": 0.109, "dopants": {"Dy": {"effective_coordination_number": 5.42, "oxygen_bond_angstrom": 2.283, "share_of_its_oxygens_on_Si": 0.32, "share_of_its_oxygens_on_Hf": 0.37}, "V": {"effective_coordination_number": 4.4, "oxygen_bond_angstrom": 1.772, "share_of_its_oxygens_on_Si": 0.06, "share_of_its_oxygens_on_Hf": 0.53}}, "Si_O_Si_bridges": 43, "oxygens_on_one_Si": 9, "O_O_bonds": 0}, "structure_from_the_learned_potentials": {"cell_angstrom": [10.5, 10.5, 30.0], "elements": "Si O O O O Si O Si O O O O O O O O Si O O O O Si Si O Si Si Si Si O O O O O O O O O Si O O O Si Si O O O Si O Si Si Si Si O O Si O O O O O O O Si Si O O Si Si O Si O O O O O O O Hf O O O O O O Hf Hf Hf Hf Hf Hf Hf O O Hf Hf Hf Hf Hf Hf Hf Hf Hf Hf O O O O O Hf O O O Hf O O Hf O O O O O O O O O O O O O Hf O O Hf O O O O O Hf O O O O O Dy V O O O O O Dy O O V Dy O O O O O V Dy O O O O V", "tags": "000001100110010111111111100010001000000110111110011101001001010011111110221112121112121112222121111112212212211121221112221222122211222211122112111111111111111111111111", "positions_angstrom": [[9.438, 1.567, 7.626], [3.667, 6.087, 7.785], [10.252, 8.343, 6.005], [7.912, 2.169, 7.778], [0.241, 3.894, 8.907], [0.494, 8.443, 12.377], [4.338, 3.464, 14.32], [0.986, 3.529, 7.533], [6.335, 0.138, 7.54], [6.487, 5.469, 11.841], [5.144, 10.408, 11.448], [3.45, 8.221, 9.308], [4.907, 9.695, 5.648], [1.426, 1.638, 11.475], [9.073, 8.654, 8.504], [3.126, 5.163, 12.026], [1.827, 5.86, 11.534], [7.345, 1.348, 11.298], [1.575, 6.042, 9.912], [6.946, 9.517, 13.123], [5.161, 7.959, 16.946], [6.329, 6.742, 10.917], [7.072, 0.301, 14.141], [1.492, 7.156, 12.405], [0.148, 5.266, 9.751], [6.342, 1.71, 7.895], [2.511, 9.424, 8.718], [1.383, 8.343, 6.209], [1.53, 9.712, 12.47], [2.467, 2.821, 7.656], [5.47, 8.047, 7.589], [5.261, 2.635, 7.079], [9.121, 3.085, 12.111], [9.355, 0.16, 6.845], [1.267, 4.969, 6.859], [10.402, 2.577, 6.77], [9.43, 6.233, 9.245], [3.481, 10.419, 6.06], [10.253, 1.352, 9.02], [1.613, 10.237, 9.789], [5.473, 6.4, 9.586], [2.72, 5.62, 6.539], [4.56, 2.126, 13.448], [0.294, 4.916, 11.496], [5.711, 1.745, 9.417], [5.372, 7.777, 11.749], [1.777, 0.792, 12.863], [7.583, 8.795, 6.26], [6.082, 9.27, 6.725], [5.772, 1.366, 10.981], [5.438, 9.186, 12.529], [9.088, 7.744, 9.835], [2.229, 6.995, 5.775], [9.75, 0.505, 11.368], [9.071, 9.065, 6.916], [2.196, 9.582, 5.49], [0.911, 0.949, 14.238], [1.453, 8.596, 7.815], [3.56, 4.339, 5.872], [7.648, 7.61, 10.524], [3.37, 10.364, 7.7], [10.146, 8.257, 10.968], [4.518, 7.212, 8.597], [3.714, 2.834, 6.559], [8.428, 1.089, 13.667], [10.135, 8.45, 13.742], [8.703, 1.52, 12.112], [9.859, 4.313, 12.899], [3.265, 1.177, 13.321], [0.519, 0.814, 10.356], [5.033, 2.496, 11.91], [3.457, 1.497, 5.629], [0.256, 9.869, 22.484], [3.76, 2.095, 22.692], [6.162, 4.05, 16.39], [7.722, 0.972, 18.53], [6.163, 7.068, 14.575], [7.259, 0.622, 24.072], [5.576, 3.574, 20.824], [7.255, 9.868, 22.485], [7.739, 3.891, 18.675], [8.958, 3.517, 20.91], [7.219, 6.433, 18.942], [5.507, 7.029, 24.503], [7.166, 4.927, 20.439], [3.758, 0.621, 24.071], [8.367, 10.121, 17.108], [9.029, 2.281, 19.317], [0.224, 2.387, 15.594], [2.007, 8.46, 22.968], [9.008, 3.213, 22.988], [9.006, 4.587, 24.457], [2.009, 1.772, 24.508], [8.947, 7.488, 19.304], [5.508, 8.459, 22.968], [0.312, 10.212, 20.397], [1.81, 2.355, 18.924], [3.911, 4.612, 20.233], [7.271, 10.229, 20.335], [5.403, 7.308, 19.047], [4.026, 10.19, 20.316], [7.257, 5.879, 24.082], [3.757, 5.88, 24.082], [5.637, 8.719, 20.674], [9.007, 7.028, 24.503], [5.506, 9.834, 24.435], [5.603, 0.779, 20.524], [2.005, 4.587, 24.457], [5.509, 3.211, 22.989], [5.391, 6.058, 20.658], [8.973, 6.008, 20.724], [0.122, 1.125, 18.894], [0.257, 5.878, 24.081], [0.166, 3.62, 18.925], [3.756, 4.619, 22.503], [0.258, 0.622, 24.071], [8.995, 0.806, 20.77], [4.344, 5.66, 18.403], [1.734, 8.649, 20.814], [0.256, 4.62, 22.502], [5.507, 4.587, 24.456], [7.258, 4.621, 22.502], [4.306, 10.427, 18.18], [0.258, 2.098, 22.692], [9.01, 9.832, 24.436], [2.006, 7.028, 24.501], [3.616, 3.239, 18.672], [3.758, 7.343, 22.686], [0.256, 7.342, 22.684], [9.008, 8.458, 22.968], [8.309, 5.753, 16.44], [0.154, 6.402, 18.95], [2.009, 3.211, 22.988], [9.008, 1.771, 24.51], [7.257, 7.342, 22.685], [7.26, 2.097, 22.694], [7.557, 8.959, 18.657], [2.232, 0.731, 20.209], [0.268, 4.939, 20.417], [5.51, 1.772, 24.51], [2.009, 9.834, 24.436], [1.998, 3.513, 20.752], [8.938, 8.737, 20.875], [3.753, 9.868, 22.483], [4.877, 5.344, 13.257], [7.756, 4.251, 16.914], [3.847, 6.235, 15.219], [1.85, 10.271, 17.452], [0.104, 8.819, 18.961], [9.051, 5.57, 13.418], [2.01, 7.621, 17.634], [3.977, 4.236, 16.727], [3.106, 8.923, 15.756], [2.154, 6.061, 20.209], [3.197, 9.309, 17.47], [0.711, 9.445, 15.594], [5.781, 1.256, 14.067], [1.745, 2.826, 16.776], [9.936, 0.607, 16.313], [4.519, 8.929, 13.829], [8.915, 3.105, 16.326], [4.702, 7.724, 15.305], [8.427, 7.187, 14.712], [3.536, 8.388, 19.202], [9.33, 8.471, 16.369], [0.303, 3.684, 14.04], [7.134, 10.227, 15.628], [1.607, 7.541, 19.276]]}, "structure_after_r2SCAN": {"cell_angstrom": [10.5, 10.5, 30.0], "elements": "Si O O O O Si O Si O O O O O O O O Si O O O O Si Si O Si Si Si Si O O O O O O O O O Si O O O Si Si O O O Si O Si Si Si Si O O Si O O O O O O O Si Si O O Si Si O Si O O O O O O O Hf O O O O O O Hf Hf Hf Hf Hf Hf Hf O O Hf Hf Hf Hf Hf Hf Hf Hf Hf Hf O O O O O Hf O O O Hf O O Hf O O O O O O O O O O O O O Hf O O Hf O O O O O Hf O O O O O Dy V O O O O O Dy O O V Dy O O O O O V Dy O O O O V", "tags": "000001100110010111111111100010001000000110111110011101001001010011111110221112121112121112222121111112212212211121221112221222122211222211122112111111111111111111111111", "positions_angstrom": [[9.438, 1.567, 7.626], [3.667, 6.087, 7.785], [10.252, 8.343, 6.005], [7.912, 2.169, 7.778], [0.241, 3.894, 8.907], [0.45, 8.368, 12.396], [4.134, 3.397, 14.189], [0.986, 3.529, 7.533], [6.335, 0.138, 7.54], [6.487, 5.44, 11.747], [5.014, 10.433, 11.18], [3.45, 8.221, 9.308], [4.907, 9.695, 5.648], [1.343, 1.592, 11.483], [9.073, 8.654, 8.504], [3.158, 5.155, 11.932], [1.835, 5.843, 11.501], [7.237, 1.38, 11.205], [1.563, 6.069, 9.888], [6.885, 9.566, 12.725], [5.04, 8.108, 16.549], [6.322, 6.691, 10.806], [6.974, 0.269, 13.83], [1.441, 7.078, 12.431], [0.151, 5.272, 9.733], [6.342, 1.71, 7.895], [2.511, 9.424, 8.718], [1.383, 8.343, 6.209], [1.458, 9.64, 12.373], [2.467, 2.821, 7.656], [5.47, 8.047, 7.589], [5.261, 2.635, 7.079], [9.053, 3.09, 11.915], [9.355, 0.16, 6.845], [1.267, 4.969, 6.859], [10.402, 2.577, 6.77], [9.43, 6.233, 9.245], [3.481, 10.419, 6.06], [10.253, 1.352, 9.02], [1.602, 10.231, 9.77], [5.508, 6.311, 9.468], [2.72, 5.62, 6.539], [4.432, 2.078, 13.33], [0.306, 4.878, 11.443], [5.64, 1.835, 9.348], [5.303, 7.768, 11.481], [1.713, 0.687, 12.828], [7.583, 8.795, 6.26], [6.082, 9.27, 6.725], [5.667, 1.41, 10.878], [5.37, 9.193, 12.201], [9.078, 7.733, 9.826], [2.229, 6.995, 5.775], [9.652, 0.466, 11.275], [9.071, 9.065, 6.916], [2.196, 9.582, 5.49], [0.846, 0.861, 14.172], [1.453, 8.596, 7.815], [3.56, 4.339, 5.872], [7.628, 7.595, 10.474], [3.37, 10.364, 7.7], [10.107, 8.216, 10.986], [4.518, 7.212, 8.597], [3.714, 2.834, 6.559], [8.349, 1.095, 13.518], [10.086, 8.396, 13.763], [8.628, 1.53, 11.966], [9.776, 4.293, 12.758], [3.219, 1.046, 13.225], [0.481, 0.773, 10.346], [4.891, 2.51, 11.805], [3.457, 1.497, 5.629], [0.151, 10.154, 22.004], [3.655, 2.38, 22.212], [6.061, 4.219, 15.806], [7.563, 1.133, 18.11], [6.04, 7.078, 14.255], [7.154, 0.908, 23.593], [5.48, 3.844, 20.362], [7.15, 10.153, 22.006], [7.47, 4.024, 18.236], [8.853, 3.782, 20.406], [7.116, 6.608, 18.41], [5.402, 7.314, 24.024], [7.065, 5.183, 19.965], [3.653, 0.906, 23.591], [8.056, 10.185, 16.785], [8.902, 2.517, 18.814], [0.125, 2.286, 15.429], [1.902, 8.745, 22.488], [8.903, 3.498, 22.508], [8.9, 4.872, 23.977], [1.903, 2.058, 24.028], [8.84, 7.721, 18.715], [5.402, 8.744, 22.488], [0.135, 10.45, 19.896], [1.713, 2.591, 18.547], [3.828, 4.875, 19.789], [7.115, 10.499, 19.92], [5.36, 7.584, 18.638], [3.93, 10.458, 19.861], [7.151, 6.164, 23.603], [3.652, 6.165, 23.602], [5.482, 9.002, 20.277], [8.901, 7.313, 24.023], [5.401, 10.119, 23.955], [5.47, 1.073, 20.108], [1.9, 4.872, 23.977], [5.403, 3.496, 22.509], [5.322, 6.339, 20.22], [8.871, 6.275, 20.176], [0.022, 1.386, 18.415], [0.152, 6.164, 23.601], [0.047, 3.875, 18.456], [3.65, 4.904, 22.023], [0.153, 0.908, 23.591], [8.875, 1.086, 20.289], [4.261, 5.869, 17.986], [1.561, 8.875, 20.322], [0.151, 4.906, 22.022], [5.402, 4.872, 23.977], [7.152, 4.906, 22.022], [4.419, 10.498, 17.77], [0.152, 2.382, 22.213], [8.905, 10.117, 23.956], [1.901, 7.314, 24.022], [3.545, 3.416, 18.309], [3.652, 7.628, 22.206], [0.151, 7.627, 22.205], [8.902, 8.743, 22.488], [8.35, 5.673, 16.07], [0.104, 6.674, 18.476], [1.904, 3.496, 22.508], [8.903, 2.056, 24.03], [7.152, 7.627, 22.205], [7.154, 2.382, 22.214], [7.207, 9.111, 18.338], [2.116, 0.951, 19.774], [0.145, 5.193, 19.933], [5.405, 2.057, 24.03], [1.903, 10.119, 23.957], [1.881, 3.796, 20.301], [8.894, 9.009, 20.327], [3.647, 10.153, 22.003], [4.908, 5.238, 13.174], [7.613, 4.256, 16.496], [3.712, 6.303, 14.888], [1.946, 10.563, 17.053], [0.023, 9.132, 18.361], [8.977, 5.572, 13.228], [1.886, 7.926, 17.14], [3.845, 4.356, 16.379], [3.035, 9.05, 15.341], [2.065, 6.327, 19.764], [3.21, 9.484, 17.031], [0.522, 9.264, 15.777], [5.731, 1.284, 13.885], [1.681, 2.93, 16.447], [9.716, 0.487, 16.079], [4.462, 8.997, 13.503], [8.768, 2.98, 16.182], [4.557, 7.804, 14.937], [8.27, 7.2, 14.494], [3.402, 8.579, 18.78], [8.972, 8.343, 16.417], [0.136, 3.604, 13.925], [6.963, 10.001, 15.222], [1.548, 7.79, 18.859]]}, "notes_on_the_results": {"known_limit": "Where our DFT code holds a lanthanide's 4f shell in the core, it uses pslibrary's PAW files with an added f projector. That projector was set by agreement with VASP, so a repeat in VASP isn't wholly independent. "}, "run_times": ["melt and quench of 2 cells with the learned potential PET-MAD, 64 runs (168 atoms): 2,543 to 5,725 s each on 4 vCPUs (AMD EPYC, Intel Xeon).", "r²SCAN relaxation in our DFT code, 128 runs (168 atoms): 115 to 1,198 s each on 16 vCPUs (AMD EPYC, Intel Xeon).", "HSE06 single point in our DFT code, 4 runs (168 atoms): 693 to 1,513 s each on 16 vCPUs (AMD EPYC, Intel Xeon)."]}